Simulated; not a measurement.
{"formula": "K2LiPaO4", "space_group": "P2/m", "property": "band gap", "method": {"name": "HSE06, without phonons or spin–orbit coupling, but for the values that name the coupling", "program": "dft", "known_error": "In our three tests on gaps that end in an empty f level, HSE06 without spin–orbit coupling lay 0 to 1.1 eV above the measured optical gap."}, "notes": ["The change that spin–orbit coupling makes to the gap is from HSE06 made self-consistent with it.", "Coordinates of k are in the reciprocal axes of the conventional cell.", "The remaining notes are on the crystal's structure and ground state.", "Few compounds of Pa have been made, so a missing competing phase is likelier than usual."], "structure": {"cell": {"a": 5.531, "b": 3.605, "c": 6.41, "beta": 105.63}, "sites": [["K", "1a", 0, 0, 0], ["K", "1e", 0.5, 0.5, 0], ["Li", "1f", 0, 0.5, 0.5], ["Pa", "1g", 0.5, 0, 0.5], ["O", "2m", 0.2737, 0, 0.7032], ["O", "2n", 0.2759, 0.5, 0.3234]], "relaxed_in": "r²SCAN", "starting_structure": "a calculated one from the Alexandria database"}, "values": {"band_gap_eV": 4.99, "gap_type": "indirect", "valence_top_at": "zone-boundary point k = (0.5, 0, −0.5)", "conduction_bottom_at": "zone-boundary point k = (0, 0, 0.5)", "least_direct_gap_eV": 5.11, "least_direct_gap_at": "zone-boundary point k = (0.5, 0, −0.5)", "band_gap_with_spin_orbit_eV": 4.86, "least_direct_gap_with_spin_orbit_eV": 4.96}, "ground_state": {"method": "r²SCAN", "program": "dft", "energy_above_hull_meV_per_atom": 64, "band_gap_eV": 3.39, "band_gap_with_spin_orbit_eV": 3.25, "magnetic_order": "none"}, "run_times": {"this_property": ["HSE06 single point with band energies, 2 runs (8 atoms): 31 s (45 k-points, bands at 2 k-points) and 46 s (50 k-points, bands at 7 k-points) on 16 vCPUs (Intel Xeon).", "HSE06+SOC single point with band energies (8 atoms, 45 k-points, bands at 2 k-points): 1.7 min on 16 vCPUs (Intel Xeon).", "Together these used 48 vCPU-minutes."]}}